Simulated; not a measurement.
{"formula": "CuCr2PuO8", "space_group": "Cmmm", "property": "magnetic ground state among collinear orders", "method": {"name": "r²SCAN+U (U = 1 eV on Cr and 1 eV on Pu)", "program": "dft", "known_error": "On oxides and halides with a U in our tests, it told rightly whether a magnet has a net moment or is an antiferromagnet in 158 of 184, missed measured ordered moments by 0.3 μB on average, and gave an order to 10 of 11 that really have none."}, "notes": ["The moments are spins alone, and a site's is that within a sphere whose radius is about 0.4 of its atom's shortest bond.", "A label such as O1 counts that element's sites, in the structure's order.", "The values with spin–orbit coupling rest on a further run, with no atom moved and the spins started along c. All the others leave it out. A small change in an actinide's spin doesn't show that the coupling matters little.", "The polarisation is averaged over about 0.1 eV.", "r²SCAN binds monovalent Cu in oxides too weakly against divalent Cu and the metal, by about 0.1 eV for each Cu atom in our test against measurement. So it makes Cu₂O unstable against CuO and Cu, though the real one is stable.", "The moments on plutonium are the spins alone, without the orbital moment, which opposes the spin and is usually as large or larger. The real moments on plutonium, and their order, may be quite different, or they may vanish."], "caution": "Some of these results are doubtful; see the notes after them.", "values": {"magnetic_order": "ferrimagnetic", "kind_of_order_is_decided_in_this_method": true, "net_moment_μB_per_formula_unit": 5.0, "magnetisation_T": 0.45, "site_moments_μB": {"Cu": -0.85, "Cr": 1.96, "Pu": 2.5, "O1": -0.32, "O2": -0.13, "O3": -0.26}, "spin_polarisation_at_fermi_level_percent": 100, "whole_band_gap_of_the_insulating_spin_eV": 2.26, "with_spin_orbit": {"sizes_of_spin_moments_μB": {"Cu": 0.83, "Cr": 1.97, "Pu": 2.29, "O": {"from": 0.11, "to": 0.32}}, "net_spin_moment_μB_per_formula_unit": 4.92}, "without_it_on_the_same_k_points": {"sizes_of_spin_moments_μB": {"Cu": 0.85, "Cr": 1.96, "Pu": 2.5, "O": {"from": 0.13, "to": 0.32}}, "net_spin_moment_μB_per_formula_unit": 5.0}, "list_of_orders": [{"order": "the ground state's order (spins opposed in none of the Cr–Cr pairs at 2.84 Å, all of the Cu–Pu pairs at 2.95 Å, all of the Cr–Cu pairs at 3.58 Å, none of the Cr–Pu pairs at 3.63 Å and all of the Cr–Cu pairs at 3.71 Å)", "energy_meV_per_magnetic_atom": -47}, {"order": "spins opposed in none of the Cr–Cr pairs at 2.84 Å, all of the Cu–Pu pairs at 2.95 Å, all of the Cr–Cu pairs at 3.58 Å, none of the Cr–Pu pairs at 3.63 Å and none of the Cr–Cu pairs at 3.71 Å (0.7 μB on Cu)", "energy_meV_per_magnetic_atom": -7.7}, {"order": "parallel spins (0.5 μB on Cu)", "energy_meV_per_magnetic_atom": 0}, {"order": "Cr opposed to Cu and Pu (spins opposed in none of the Cr–Cr pairs at 2.84 Å, none of the Cu–Pu pairs at 2.95 Å, all of the Cr–Cu pairs at 3.58 Å, all of the Cr–Pu pairs at 3.63 Å and all of the Cr–Cu pairs at 3.71 Å) (0.7 μB on Cu and 2.0 μB on Pu)", "energy_meV_per_magnetic_atom": 27}, {"order": "spins opposed in all of the Cr–Cr pairs at 2.84 Å, all of the Cu–Pu pairs at 2.95 Å, half of the Cr–Cu pairs at 3.58 Å, half of the Cr–Pu pairs at 3.63 Å and half of the Cr–Cu pairs at 3.71 Å", "energy_meV_per_magnetic_atom": 126}]}, "structure": {"cell": {"a": 6.543, "b": 6.673, "c": 5.978}, "sites": [["Cu", "2a", 0, 0, 0], ["Cr", "4l", 0, 0.5, 0.238], ["Pu", "2d", 0, 0, 0.5], ["O", "4i", 0, 0.3176, 0], ["O", "4j", 0, 0.3173, 0.5], ["O", "8o", 0.2055, 0, 0.242]], "relaxed_in": "r²SCAN+U (U = 1 eV on Cr and 1 eV on Pu)", "starting_structure": "a calculated one from the Alexandria database"}, "ground_state": {"method": "r²SCAN+U", "program": "dft", "energy_above_hull_meV_per_atom": 147}, "notes_on_the_results": {"notes": ["By their coarse meshes of k-points, the list's energies can be several meV off.", "Spins are parallel out to 2.85 Å, and opposed in all of the Cu–Pu pairs at 2.99 Å and in none of the Cr–Cr pairs at 3.13 Å.", "This is the lowest state found from 26 collinear starts. The list's distances and energies, per Cu or Cr or Pu atom, are from rougher runs with fewer k-points, on the structure relaxed from parallel spins. With the two compared states relaxed and with the full k-points, this state lies 61 meV per Cu or Cr or Pu atom below parallel spins. The list leaves out further states, from +3.1 up.", "The electrons with a U may settle in several states, and this is the lowest that a search found in this cell.", "It is a half-metal, with its gap in the minority spin.", "The crystal comes out as a metal with its U, which suits insulators: a U favours moments, and an order of charges or orbitals that would open a gap can be missed."]}}